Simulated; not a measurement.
{"formula": "Sr2Pd3Sn4Bi", "space_group": "P-4m2", "property": "plasma frequency and Fermi velocity", "method": {"name": "r²SCAN", "program": "The DFT code and BoltzTraP2 26.3.1", "known_error": "In our tests on 28 metals, its plasma frequencies missed the measured ones by 13% in the median and were mostly too high, most of all in the magnets Fe and FeSn, at 1.7 and 2.6 times the measured."}, "notes": ["BoltzTraP2 interpolated the bands from 544 irreducible k-points. The sums over the Fermi surface are at 300 K, without spin–orbit coupling. The plasma frequency is Drude's, unscreened. All electrons are taken to have one mean free path λ, which isn't calculated. Correlations that make electrons heavier are left out."], "structure": {"cell": {"a": 4.642, "c": 11.7}, "sites": [["Sr", "2g", 0, 0.5, 0.265], ["Pd", "1a", 0, 0, 0], ["Pd", "2g", 0, 0.5, 0.621], ["Sn", "1c", 0.5, 0.5, 0.5], ["Sn", "1d", 0, 0, 0.5], ["Sn", "2g", 0, 0.5, 0.844], ["Bi", "1b", 0.5, 0.5, 0]], "relaxed_in": "r²SCAN", "starting_structure": "a calculated one from the Alexandria database"}, "values": {"plasma_frequency_eV": 3.76, "rms_fermi_velocity_1e5_m_per_s": 6.03, "resistivity_times_mean_free_path_1e-16_ohm_m2": 23.0, "lowest_plasma_frequency_eV": 2.49, "highest_plasma_frequency_eV": 4.25, "resistivity_times_mean_free_path_along_best_axis_1e-16_ohm_m2": 18.4, "resistivity_times_mean_free_path_along_worst_axis_1e-16_ohm_m2": 46.8}, "ground_state": {"method": "r²SCAN", "program": "dft", "energy_above_hull_meV_per_atom": 112, "magnetic_order": "none"}, "notes_on_the_results": {"notes": ["The plasma frequency is 4.25 eV in the ab plane and 2.49 along c, with a root mean square of 3.76. On their own k-mesh, these sums have 0.37 states per eV and atom at the Fermi level.", "The resistivity times λ is 18.4 × 10⁻¹⁶ Ω m² in the ab plane and 46.8 along c, with a harmonic mean of 23.0."]}, "run_times": {"this_property": ["r²SCAN single point with band energies (10 atoms, 196 k-points, bands at 40 k-points): 49 s on 4 vCPUs (Intel Xeon).", "r²SCAN single point with band energies, 6 runs (10 atoms, 196 k-points): from 20 s to 62 s (both of those: bands at 320 k-points) on 16 vCPUs, summing to 4.0 min.", "BoltzTraP2, band interpolation and Boltzmann transport, 4 runs (10 atoms, 6 bands): from 3 s (40 irreducible k-points) to 5 s (544 irreducible k-points) on 4 vCPUs (Intel Xeon), summing to 15 s.", "Together these used 69 vCPU-minutes."]}}